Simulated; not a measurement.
{"formula": "C5H4NI", "space_group": "Fdd2", "property": "effective masses", "method": {"name": "r²SCAN+rVV10 without spin–orbit coupling or phonons, as the bare bands' conductivity masses, averaged over each edge's carriers at 300 K", "program": "The DFT code and BoltzTraP2 26.3.1", "known_error": "We have no test on crystals of molecules, whose masses depend strongly on the functional, and whose real carriers often hop as small polarons."}, "notes": ["A carrier's mass is the harmonic mean over directions.", "The distance to the next band is the least at one k-point, among the states within 0.1 eV of the edge.", "Spin–orbit coupling on its heavy atoms can change the masses markedly.", "Spin–orbit coupling splits a degenerate valence top, and can make the holes' density-of-states mass lighter.", "Coordinates of k are in the reciprocal axes of the conventional cell.", "The remaining notes are on the crystal's structure and ground state.", "In a crystal of molecules, the gap in r²SCAN+rVV10 was typically 35 to 45% narrower than by G₀W₀ in our tests."], "caution": "Some of these results are doubtful; see the notes after them.", "structure": {"cell": {"a": 10.244, "b": 13.989, "c": 7.812}, "sites": [["C", "8a", 0, 0, 0], ["C", "16b", 0.1054, 0.0265, 0.7319], ["C", "16b", 0.1103, 0.0283, 0.9096], ["H", "16b", 0.0515, 0.3017, 0.2235], ["H", "16b", 0.06, 0.2984, 0.9082], ["N", "8a", 0, 0, 0.6432], ["I", "8a", 0, 0, 0.2696]], "relaxed_in": "r²SCAN+rVV10", "starting_structure": "a measured one from the Crystallography Open Database"}, "values": {"electron_mass_mₑ": 1.8, "electron_masses_by_direction_mₑ": {"along c": 0.7, "along a": 6.8, "along b": 11}, "electron_density_of_states_mass_mₑ": 6.5, "effective_density_of_conduction_states_at_300_K_per_cm3": 4.2e+20, "conduction_bottom_at": "near k = (0.37, 0.19, 0.51)", "distance_to_the_next_conduction_band_eV": 0.2, "hole_mass_mₑ": 1.6, "hole_masses_by_direction_mₑ": {"along c": 0.63, "along a": 6.9, "along b": 9.3}, "hole_density_of_states_mass_mₑ": 5.9, "effective_density_of_valence_states_at_300_K_per_cm3": 3.6e+20, "valence_top_at": "zone-boundary point k = (1, 0, 0)", "distance_to_the_next_valence_band_eV": 0.0}, "ground_state": {"method": "r²SCAN+rVV10", "program": "dft", "energy_above_hull_meV_per_atom": 351, "magnetic_order": "none"}, "notes_on_the_results": {"notes": ["Two bands meet at the valence top, to within 5 meV.", "HSE06 puts the conduction bottom near k = (0.17, 0.06, 0.54), so the electrons' masses may differ from these.", "HSE06 puts the valence top near k = (0.17, 0.06, 0.54), so the holes' masses may differ from these.", "The remaining notes are on the crystal's structure and ground state.", "Its volume ends 5% smaller than in the measured structure from which it began. The calculation leaves out thermal and zero-point expansion."]}, "run_times": {"this_property": ["r²SCAN+rVV10 single point with band energies, 6 runs (22 atoms, 45 k-points): from 8 s (bands at 40 k-points) to 20 s (bands at 320 k-points) on 16 vCPUs (AMD EPYC), summing to 96 s.", "r²SCAN+rVV10 single point with band energies (22 atoms, 45 k-points, bands at 2 k-points): 10 s on 4 vCPUs (AMD EPYC).", "BoltzTraP2, band interpolation and Boltzmann transport (22 atoms, 8 bands, 669 irreducible k-points): 24 s on 4 vCPUs (AMD EPYC).", "Together these used 28 vCPU-minutes."]}}